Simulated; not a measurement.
{"formula": "BaNiGa3", "space_group": "Cmcm", "property": "electric field gradients and quadrupole couplings", "method": {"name": "r²SCAN", "program": "our DFT code", "known_error": "In our tests on 74 crystals, 83 quadrupole couplings of various elements lay typically 10% from the measured ones, and within 25% four times in five, though small ones can be far off."}, "notes": ["The gradients are for atoms at rest. Vzz is the tensor's principal value of largest size. A coupling is the size of eQVzz/h, for the isotope's tabulated quadrupole moment Q (Stone, IAEA, INDC(NDS)-0833, 2021). A site's number counts its element's sites in the structure's order.", "The gradient at Ni is less sure than the known error says. In our repeats of gradients over 0.3 × 10²¹ V/m² that passed our other checks, our DFT code's and VASP's sizes differed by over a quarter at 17 of 48 sites of Ni and 12 of 44 of Ir, against 4% of all others."], "caution": "Some of these results are doubtful; see the notes after them.", "values": {"sites": {"Ba": {"Vzz_1e21_V_per_m2": 6.97, "asymmetry": 0.04, "isotope": "137Ba", "quadrupole_coupling_size_MHz": 39.8, "highest_NQR_line_MHz": 19.9}, "Ni": {"Vzz_1e21_V_per_m2": -0.41, "asymmetry": 0.61, "isotope": "61Ni", "quadrupole_coupling_size_MHz": 1.6, "highest_NQR_line_MHz": 0.846}, "Ga1": {"Vzz_1e21_V_per_m2": -2.45, "asymmetry": 0.45, "Vzz_axis": "along b (towards a neighbouring Ni)", "isotope": "69Ga", "quadrupole_coupling_size_MHz": 10.1, "highest_NQR_line_MHz": 5.23}, "Ga2": {"Vzz_1e21_V_per_m2": -6.08, "asymmetry": 0.51, "Vzz_axis": "at 39° to its shortest bond (to Ni)", "isotope": "69Ga", "quadrupole_coupling_size_MHz": 25.1, "highest_NQR_line_MHz": 13.1}}}, "structure": {"cell": {"a": 6.375, "b": 10.318, "c": 6.351}, "sites": [["Ba", "4c", 0, 0.2356, 0.25], ["Ni", "4c", 0, 0.6217, 0.25], ["Ga", "4c", 0, 0.8599, 0.25], ["Ga", "8e", 0.2842, 0, 0]], "relaxed_in": "r²SCAN", "starting_structure": "a guess, made by putting other elements into a structure that a learned potential had relaxed, and scaling its cell"}, "ground_state": {"method": "r²SCAN", "program": "our DFT code", "energy_above_hull_meV_per_atom": 104, "magnetic_order": "none"}, "notes_on_the_results": {"notes": ["By Löwdin's projections, Ga1's p orbital along the axis of Vzz holds 0.71 electrons, and the two across it 0.68 each on average; Ga2's p orbital along the axis of Vzz holds 0.78 electrons, and the two across it 0.64 each on average. These counts move charge from anions to cations, so they compare only between sites with like neighbours, and to about 0.03 electron. In our tests an imbalance of under 0.2 electron followed the gradient poorly.", "At Ba and Ni, a coarser mesh of k-points may change the gradient by up to a quarter, or by 0.04 × 10²¹ V/m² where it is small."]}, "run_times": {"this_property": ["Our DFT code, r²SCAN single point with electric field gradients, 2 runs (10 atoms): 14 s (1,024 k-points) and 36 s (1,944 k-points) on 16 vCPUs (AMD EPYC).", "Our DFT code, r²SCAN single point (10 atoms, 448 k-points): 41 s on 4 vCPUs (AMD EPYC).", "Together these used 16 vCPU-minutes."]}}